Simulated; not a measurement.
{"formula": "Si3N4", "space_group": "P31c", "property": "Bader charges", "method": {"name": "r²SCAN, with Bader's analysis of the density", "program": "our DFT code", "known_error": "In our tests on over 100 crystals, our DFT code's and VASP's mean charges of an element differed by 0.01 e in the median, and by about 0.3 e at most, in perchlorates, where our DFT code's match a calculation with all the electrons."}, "notes": ["A Bader charge is not an oxidation state: in a salt it's usually smaller, and in an alloy it also counts how the atoms share the space.", "Our own script averages the atoms' charges, and gives any maximum of the density on a bond between two like atoms of a non-metal or metalloid to those atoms.", "The remaining notes are on the crystal's structure and ground state.", "The gap in r²SCAN is typically 20 to 30% too narrow, by our tests."], "values": {"mean_charges_e": {"Si": 3.21, "N": -2.4}, "mean_basin_volumes_Å3": {"Si": 3.1, "N": 15.9}}, "structure": {"cell": {"a": 7.752, "c": 5.619}, "sites": [["Si", "6c", 0.082, 0.5125, 0], ["Si", "6c", 0.0863, 0.8328, 0.2922], ["N", "2a", 0, 0, 0.2928], ["N", "2b", "1/3", "2/3", 0.9445], ["N", "6c", 0.0034, 0.6852, 0.0386], ["N", "6c", 0.0455, 0.3902, 0.2727]], "relaxed_in": "r²SCAN", "starting_structure": "a calculated one from the Materials Project"}, "ground_state": {"method": "r²SCAN", "program": "our DFT code", "energy_above_hull_meV_per_atom": 0, "magnetic_order": "none"}, "run_times": {"this_property": ["Our DFT code, r²SCAN single point with Bader charges (28 atoms, 175 k-points): 21 s on 16 vCPUs (Intel Xeon)."]}}